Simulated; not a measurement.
{"formula": "LaIn2", "space_group": "Fd-3m", "property": "plasma frequency and Fermi velocity", "method": {"name": "r²SCAN", "program": "The DFT code and BoltzTraP2 26.3.1", "known_error": "In our tests on 28 metals, its plasma frequencies missed the measured ones by 13% in the median and were mostly too high, most of all in the magnets Fe and FeSn, at 1.7 and 2.6 times the measured."}, "notes": ["BoltzTraP2 interpolated the bands from 56 irreducible k-points. The sums over the Fermi surface are at 300 K, without spin–orbit coupling. The plasma frequency is Drude's, unscreened. All electrons are taken to have one mean free path λ, which isn't calculated. Correlations that make electrons heavier are left out."], "caution": "The crystal's structure or ground state is in some doubt; see the notes after the results.", "values": {"plasma_frequency_eV": 3.01, "rms_fermi_velocity_1e5_m_per_s": 3.56, "resistivity_times_mean_free_path_1e-16_ohm_m2": 24.4}, "structure": {"origin_choice": 2, "cell": {"a": 8.684}, "sites": [["La", "8a", 0.125, 0.125, 0.125], ["In", "16d", 0.5, 0.5, 0.5]], "relaxed_in": "r²SCAN", "starting_structure": "a calculated one from the Alexandria database"}, "ground_state": {"method": "r²SCAN", "program": "dft", "energy_above_hull_meV_per_atom": 42, "magnetic_order": "none"}, "notes_on_the_results": {"notes": ["On their own k-mesh, these sums have 0.75 states per eV and atom at the Fermi level.", "The remaining notes are on the crystal's structure and ground state.", "The crystal lies 42 meV per atom above another structure of this formula, one from the Materials Project in space group Imma."]}, "run_times": {"this_property": ["r²SCAN single point with band energies, 2 runs (6 atoms, 7×7×7 k-mesh): 9 s (bands at 22 k-points) and 11 s (bands at 56 k-points) on 4 vCPUs (Intel Xeon).", "r²SCAN single point with band energies (6 atoms, 7×7×7 k-mesh, bands at 320 k-points): 10 s on 16 vCPUs (Intel Xeon).", "BoltzTraP2, band interpolation and Boltzmann transport, 2 runs (6 atoms): 8 s (4 bands, 56 irreducible k-points) and 12 s (5 bands, 22 irreducible k-points) on 4 vCPUs (Intel Xeon).", "Together these used 5.3 vCPU-minutes."]}}